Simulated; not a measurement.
{"material": "amorphous C₆₇H₃₃ at 2.654 g/cm³", "nominal_atomic_percent": {"C": 67.0, "H": 33.0}, "how_its_cells_were_made": "Learned potentials (NEPs) cooled 6 melts of about 129 atoms (starting temperature 4000 K) at 8.8 to 140 K/ps, at the stated density. Of several coolings of each, the amorphous one of lowest energy was annealed by the learned potential PET-MAD. The amorphous ones were 6 from NEP89. VASP, in r²SCAN+rVV10 without spin, then relaxed each glass's atoms at 0 K. Springs hindered gas molecules from forming while it was hot. The density is an input. So fast a quench leaves far more dangling bonds than a real film has, and the composition may really crystallise or unmix.", "cell": "Number 5 of 6. One cell's values scatter about the glass's.", "atoms_in_the_cell": {"C": 88, "H": 44}, "structure": {"method": "A learned potential's quench, last relaxed in r²SCAN+rVV10 by our DFT code.", "cubic_cell_side_angstrom": 8.833, "positions_angstrom": {"C": [[4.25, 0.79, 4.62], [3.11, 1.55, 7.18], [7.14, 7.13, 6.28], [0.03, 5.72, 2.64], [2.27, 7.4, 0.52], [4.77, 4.3, 3.12], [8.28, 7.09, 2.69], [7.67, 2.42, 4.63], [4.52, 6.36, 6.31], [1.67, 7.75, 4.47], [5.36, 2.23, 6.22], [5.01, 1.16, 2.42], [8.29, 3.23, 2.35], [4.09, 2.65, 6.87], [4.07, 7.61, 2.95], [1.87, 0.93, 0.38], [6.46, 1.89, 4.16], [4.46, 6.73, 4.06], [0.85, 3.54, 4.4], [0.23, 2.69, 6.56], [2.17, 4.4, 6.29], [7.96, 7.63, 4.07], [3.65, 4.05, 6.4], [2.07, 3.38, 8.64], [0.4, 2.26, 7.98], [5.23, 5.99, 8.51], [4.62, 5.96, 1.03], [3.02, 1.63, 4.45], [4.71, 0.09, 3.4], [2.64, 5.1, 4.15], [1.15, 3.39, 5.76], [5.34, 1.83, 0.27], [0.61, 3.41, 0.16], [7.51, 6.3, 7.44], [0.76, 0.08, 8.56], [6.05, 4.17, 0.68], [3.33, 0.26, 6.79], [4.97, 4.68, 1.67], [6.53, 4.18, 7.02], [2.03, 1.99, 8.13], [2.35, 7.94, 6.91], [1.22, 1.48, 1.66], [6.44, 2.78, 0.67], [0.79, 7.69, 0.57], [8.39, 1.0, 8.58], [5.5, 4.49, 8.13], [4.29, 8.65, 5.76], [8.5, 4.63, 8.66], [2.92, 8.73, 0.85], [7.86, 4.74, 2.15], [0.42, 8.02, 1.99], [6.02, 4.58, 5.63], [2.74, 6.92, 8.0], [4.1, 5.27, 4.11], [4.2, 3.83, 7.81], [7.41, 0.02, 7.95], [0.32, 8.08, 4.86], [4.57, 4.96, 5.62], [8.58, 3.0, 3.8], [6.64, 2.64, 6.78], [7.21, 2.28, 1.84], [7.29, 6.72, 5.04], [6.95, 5.36, 4.76], [6.72, 0.03, 1.23], [7.84, 4.87, 7.29], [4.17, 6.53, 7.66], [5.35, 0.65, 1.11], [0.1, 0.62, 2.12], [4.39, 8.46, 0.68], [3.2, 4.06, 8.83], [2.45, 7.13, 5.59], [2.0, 5.64, 5.4], [7.51, 8.52, 6.54], [1.9, 3.54, 2.33], [7.35, 5.01, 0.77], [3.91, 7.26, 5.35], [5.37, 1.66, 5.03], [3.57, 4.97, 1.05], [0.75, 2.95, 1.64], [4.69, 7.29, 1.64], [1.88, 4.1, 3.57], [6.69, 6.54, 8.66], [1.08, 8.68, 7.1], [7.83, 1.03, 1.23], [7.84, 2.44, 5.98], [0.07, 8.44, 6.11], [6.23, 1.85, 2.86], [6.92, 8.01, 0.06]], "H": [[2.48, 6.68, 1.29], [5.53, 6.84, 4.14], [1.98, 1.41, 2.41], [3.01, 7.59, 2.86], [4.16, 1.84, 2.31], [2.83, 0.03, 1.91], [6.03, 3.67, 5.07], [2.18, 8.59, 4.04], [5.7, 3.94, 3.5], [5.69, 8.56, 3.69], [5.58, 6.66, 6.31], [2.87, 1.81, 3.4], [5.3, 8.59, 6.13], [0.92, 5.72, 5.27], [6.95, 0.37, 5.9], [2.1, 1.26, 4.87], [2.82, 3.27, 1.88], [6.45, 5.41, 3.82], [7.82, 4.76, 4.6], [6.99, 4.81, 2.75], [0.19, 6.89, 0.21], [2.86, 5.13, 1.83], [7.37, 6.99, 2.14], [7.21, 2.79, 8.76], [0.38, 5.46, 3.61], [6.76, 8.43, 2.2], [0.39, 5.44, 8.77], [8.72, 0.85, 3.16], [0.91, 5.7, 2.0], [4.63, 8.2, 8.48], [5.74, 7.29, 1.87], [1.79, 4.57, 7.28], [5.39, 1.48, 8.09], [1.32, 0.84, 6.75], [7.34, 8.53, 3.95], [4.37, 2.28, 0.41], [2.12, 6.05, 7.79], [8.49, 6.75, 7.61], [3.17, 2.61, 4.85], [1.34, 7.89, 2.52], [8.51, 4.78, 6.46], [1.67, 6.96, 3.73], [4.16, 3.41, 3.15], [6.8, 2.06, 7.65]]}}, "density": {"method": "It's an input.", "g_per_cm3": 2.65}, "pressure": {"method": "The static pressure at that density, in r²SCAN+rVV10 by our DFT code.", "known_error": "It was within 1.5 GPa of VASP's in 19 films. It depends on the quench, and isn't a prediction of a deposited film's stress.", "caution": "Some of these results are doubtful; see the notes after them.", "gpa": 29.4, "notes_on_the_results": {"caution": ["At this density the quenched network is strongly compressed, so the values below aren't those of a film that is free of stress."]}}, "thermal_conductivity": {"method": "Calculated by the harmonic theory of Allen and Feldman, in r²SCAN+rVV10 without spin, by our plane-wave PAW DFT code. That relaxed the cell's atoms again at its volume, to 0.003 eV/Å, and found its force constants by perturbation theory, at 500 eV and the k-point (¼, ¼, ¼). They were interpolated to 4×4×4 wavevectors. The long-ranged forces of the Born charges are left out in this cell, where the filled and empty levels at that k-point, which may be a defect's, lie within 0.5 eV, and the levels there are smeared by 0.05 eV. A mode's diffusivity sums its couplings to the others by the heat flux, and we gave that sum's delta function a Gaussian's standard deviation of 2.9 meV, which is four spacings of the lower half of the modes. The modes have Bose–Einstein statistics, and the structure is frozen at every temperature. Anharmonicity, the long free paths of sound waves, any electrons' heat and a film's interfaces are left out.", "known_error": "It failed its check, and can read far too low. For 17 films of silicon nitride, silicon and carbon at room temperature, it gave a median 0.7 of the measured value, and 0.4 to 1.0 for eight in ten. It told them apart no better than one constant does. Hydrogenated silicon came out at a third of the measured value, and a bulk diamond-like carbon at under a tenth. Three carbon films read 0.8 to 1.5 at room temperature, and 0.4 to 0.9 at 100 K.", "cautions": ["Some of these results are doubtful; see the notes after them."], "at_300_k_w_per_m_k": 1.73, "along_x_y_and_z_at_300_k_w_per_m_k": [1.69, 1.66, 1.85], "by_temperature_w_per_m_k": {"100 K": 0.412, "150 K": 0.769, "200 K": 1.12, "250 K": 1.45, "300 K": 1.73, "400 K": 2.17, "500 K": 2.48, "600 K": 2.7}, "notes_on_the_results": {"cautions": ["In this cell, halving or doubling the Gaussian changes the value at 300 K by 13%.", "In this cell, halving or doubling the Gaussian changes the value at 100 K by 41%."]}}, "run_times": ["r²SCAN+rVV10 relaxation, perturbation theory and Allen–Feldman sums in our DFT code (132 atoms): 418 s on 16 vCPUs (AMD EPYC)."]}